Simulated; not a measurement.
{"formula": "MgZnO2", "space_group": "R-3m", "property": "spin–orbit splittings at the band edges", "method": {"name": "r²SCAN with spin–orbit coupling", "program": "dft", "known_error": "In our tests on 11 semiconductors with no atom heavier than tellurium, r²SCAN's split-off energies were typically 5% under the measured ones (in Carrier and Wei, arXiv:cond-mat/0403409), while its gaps are usually too narrow, and its spin splittings have had only one test against measurement (Sakano et al., arXiv:1205.3005)."}, "notes": ["The bands, and so the gap, were made self-consistent with spin–orbit coupling, with no atom moved.", "The crystal has an inversion, which with time reversal keeps every level twofold, so no band's spins are split.", "Coordinates of k are in the reciprocal axes of the conventional cell.", "The remaining notes are on the crystal's structure and ground state.", "The gap in r²SCAN is typically 20 to 30% too narrow, by our tests."], "values": {"r²SCAN_gap_without_the_coupling_eV": 3.38, "r²SCAN_gap_with_the_coupling_eV": 3.38, "valence_top_at": "zone-boundary point k = (0, 0, 1.5)", "conduction_bottom_at": "Γ", "valence_spin_splitting_meV": 0, "valence_spin_splitting_coefficient_α_eV_Å": 0, "conduction_spin_splitting_meV": 0, "conduction_spin_splitting_coefficient_α_eV_Å": 0}, "measured": ["Measured on Mg0.5Zn0.5O (alloy): band gap 4.5 eV (film, metastable solid solution).", "Measured on MgZnO2 (alloy, P63mc): band gap 4.5 eV (film)."], "structure": {"cell": {"a": 3.001, "c": 14.626}, "sites": [["Mg", "3a", 0, 0, 0], ["Zn", "3b", 0, 0, 0.5], ["O", "6c", 0, 0, 0.2523]], "relaxed_in": "r²SCAN", "starting_structure": "a calculated one from the Alexandria database"}, "ground_state": {"method": "r²SCAN", "program": "dft", "energy_above_hull_meV_per_atom": 50, "magnetic_order": "none"}, "notes_on_the_results": {"notes": ["Without the coupling, neither edge is a threefold level that lies clear of the other bands, so no split-off energy is given."]}, "run_times": {"this_property": ["r²SCAN+SOC single point with band energies (4 atoms, 256 k-points, with a search for the band edges over many further k-points): 5 s on 4 vCPUs (AMD EPYC)."]}}